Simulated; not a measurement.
{"series": "Zr on Zn in Zn₂SnO₄", "what_changes": "the dopant's concentration, and with it the shape of its ordered array", "about": "These values are gathered from the members' own records, and the series may have further members that aren't given here. A pair of members is compared in the methods that have both. The methods disagree on it if two put it in opposite orders, each by more than any stated margin, and it's otherwise too close to tell if one is within that margin. Signs are counted likewise. A percentage is null where the mean size is within the margin. Agreement between methods doesn't show that they're right.", "quantities": [{"quantity": "free electrons for each dopant, with holes negative", "methods_and_checks": ["Plane-wave PAW calculations in VASP 6.6.1 (our patched build) of ordered supercells with the undoped lattice, on r²SCAN's structures (with rVV10 in a layered host), with no spin–orbit coupling. Our own script unfolds their bands onto the host's."], "members": [{"member": "3.12% of the Zn sites (7.7×10²⁰ cm⁻³)", "note": "It takes the site Zn 4a, beside 6 O. Another site or form lies close, and the other methods might prefer it.", "r²SCAN": 2.0, "TASK": 2.0, "LAK": 2.0}, {"member": "6.25% of the Zn sites (1.5×10²¹ cm⁻³)", "note": "It takes the site Zn 4a, beside 6 O. Another site or form lies close, and the other methods might prefer it.", "HSE06": 2.0, "r²SCAN": 2.0, "TASK": 2.0, "LAK": 2.0}, {"member": "12.5% of the Zn sites (3.1×10²¹ cm⁻³)", "note": "It takes the site Zn 4c, beside 4 O. It lowers its site's symmetry to the point group 1. Here the host is distorted throughout the cell, which changes its bands too. Another site or form lies close, and the other methods might prefer it. In HSE06, r²SCAN, TASK and LAK a band edge isn't well defined.", "HSE06": 0.0, "r²SCAN": 0.0, "TASK": 0.0, "LAK": 0.0}], "agreement": {"margin": 0.15, "all methods": {"on_each_member's_sign": {"agree": 2, "disagree": 0, "too_close_to_tell": 1}, "on_each_pair's_order": {"agree": 2, "disagree": 0, "too_close_to_tell": 1}}, "TASK against r²SCAN": {"on_each_member's_sign": {"agree": 2, "disagree": 0, "too_close_to_tell": 1}, "on_each_pair's_order": {"agree": 2, "disagree": 0, "too_close_to_tell": 1}, "mean_difference": 0.0, "mean_absolute_difference_as_percent_of_the_mean_size": 0.0, "mean_absolute_difference_in_changes_between_members_as_percent_of_their_mean_size": 0.0}, "LAK against r²SCAN": {"on_each_member's_sign": {"agree": 2, "disagree": 0, "too_close_to_tell": 1}, "on_each_pair's_order": {"agree": 2, "disagree": 0, "too_close_to_tell": 1}, "mean_difference": 0.0, "mean_absolute_difference_as_percent_of_the_mean_size": 0.0, "mean_absolute_difference_in_changes_between_members_as_percent_of_their_mean_size": 0.0}, "HSE06 against r²SCAN": {"on_each_member's_sign": {"agree": 1, "disagree": 0, "too_close_to_tell": 1}, "on_each_pair's_order": {"agree": 1, "disagree": 0}, "mean_difference": 0.0, "mean_absolute_difference_as_percent_of_the_mean_size": 0.0, "mean_absolute_difference_in_changes_between_members_as_percent_of_their_mean_size": 0.0}}}, {"quantity": "the change in the gap between the host's band edges, at the undoped lattice, in eV", "methods_and_checks": ["Plane-wave PAW calculations in VASP 6.6.1 (our patched build) of ordered supercells with the undoped lattice, on r²SCAN's structures (with rVV10 in a layered host), with no spin–orbit coupling. Our own script unfolds their bands onto the host's. None of these functionals has the carriers' dynamical screening, which narrows a real doped crystal's gap, and only the hybrid has part of their exchange. The gap's narrowing by carriers missed our check: for Si in β-Ga₂O₃ and Zn in GaAs, HSE06 gave only about 12% of that inferred from measurements, and the meta-GGAs about 5%. It missed our check on the differences between one host's dopants. The array's shape matters. For 147 dopants in two shapes of cell, scaled to one concentration, r²SCAN's change of gap differed by a median of 0.012 eV (28% of it), and for one in ten by over 0.04 eV, or more than its own size. The edges are the host's own, at 0.56 of the way from Γ to Z and at Γ, and each is the mean of any states that the dopant splits, at one k-point of the cell. Its own states, a split-off one or another valley may lie further into the gap."], "members": [{"member": "3.12% of the Zn sites (7.7×10²⁰ cm⁻³)", "note": "It takes the site Zn 4a, beside 6 O. Another site or form lies close, and the other methods might prefer it.", "r²SCAN": -0.029, "TASK": -0.07, "LAK": -0.024}, {"member": "6.25% of the Zn sites (1.5×10²¹ cm⁻³)", "note": "It takes the site Zn 4a, beside 6 O. Another site or form lies close, and the other methods might prefer it.", "HSE06": -0.207, "r²SCAN": 0.023, "TASK": -0.049, "LAK": 0.035}, {"member": "12.5% of the Zn sites (3.1×10²¹ cm⁻³)", "note": "It takes the site Zn 4c, beside 4 O. It lowers its site's symmetry to the point group 1. Here the host is distorted throughout the cell, which changes its bands too. Another site or form lies close, and the other methods might prefer it. In HSE06, r²SCAN, TASK and LAK a band edge isn't well defined."}], "agreement": {"margin": 0.01, "all methods": {"on_each_member's_sign": {"agree": 1, "disagree": 1}, "on_each_pair's_order": {"agree": 1, "disagree": 0}}, "TASK against r²SCAN": {"on_each_member's_sign": {"agree": 1, "disagree": 1}, "on_each_pair's_order": {"agree": 1, "disagree": 0}, "mean_difference": -0.0565, "mean_absolute_difference_as_percent_of_the_mean_size": 217.3, "mean_absolute_difference_in_changes_between_members_as_percent_of_their_mean_size": 59.6}, "LAK against r²SCAN": {"on_each_member's_sign": {"agree": 2, "disagree": 0}, "on_each_pair's_order": {"agree": 1, "disagree": 0}, "mean_difference": 0.0085, "mean_absolute_difference_as_percent_of_the_mean_size": 32.7, "mean_absolute_difference_in_changes_between_members_as_percent_of_their_mean_size": 13.5}}}, {"quantity": "the change in the gap once the lattice is free, in eV", "methods_and_checks": ["Plane-wave PAW calculations in VASP 6.6.1 (our patched build) of ordered supercells with the undoped lattice, on r²SCAN's structures (with rVV10 in a layered host), with no spin–orbit coupling. Our own script unfolds their bands onto the host's. None of these functionals has the carriers' dynamical screening, which narrows a real doped crystal's gap, and only the hybrid has part of their exchange. The gap's narrowing by carriers missed our check: for Si in β-Ga₂O₃ and Zn in GaAs, HSE06 gave only about 12% of that inferred from measurements, and the meta-GGAs about 5%. It missed our check on the differences between one host's dopants. The array's shape matters. For 147 dopants in two shapes of cell, scaled to one concentration, r²SCAN's change of gap differed by a median of 0.012 eV (28% of it), and for one in ten by over 0.04 eV, or more than its own size. The edges are the host's own, at 0.56 of the way from Γ to Z and at Γ, and each is the mean of any states that the dopant splits, at one k-point of the cell. Its own states, a split-off one or another valley may lie further into the gap. To that is added the undoped host's change of gap, in r²SCAN, under the strain that would free the doped cell."], "members": [{"member": "3.12% of the Zn sites (7.7×10²⁰ cm⁻³)", "note": "It takes the site Zn 4a, beside 6 O. Another site or form lies close, and the other methods might prefer it.", "r²SCAN": -0.089, "TASK": -0.13, "LAK": -0.084}, {"member": "6.25% of the Zn sites (1.5×10²¹ cm⁻³)", "note": "It takes the site Zn 4a, beside 6 O. Another site or form lies close, and the other methods might prefer it.", "HSE06": -0.323, "r²SCAN": -0.093, "TASK": -0.165, "LAK": -0.081}, {"member": "12.5% of the Zn sites (3.1×10²¹ cm⁻³)", "note": "It takes the site Zn 4c, beside 4 O. It lowers its site's symmetry to the point group 1. Here the host is distorted throughout the cell, which changes its bands too. Another site or form lies close, and the other methods might prefer it. In HSE06, r²SCAN, TASK and LAK a band edge isn't well defined."}], "agreement": {"margin": 0.01, "all methods": {"on_each_member's_sign": {"agree": 2, "disagree": 0}, "on_each_pair's_order": {"agree": 0, "disagree": 0, "too_close_to_tell": 1}}, "TASK against r²SCAN": {"on_each_member's_sign": {"agree": 2, "disagree": 0}, "on_each_pair's_order": {"agree": 0, "disagree": 0, "too_close_to_tell": 1}, "mean_difference": -0.0565, "mean_absolute_difference_as_percent_of_the_mean_size": 62.1, "mean_absolute_difference_in_changes_between_members_as_percent_of_their_mean_size": null}, "LAK against r²SCAN": {"on_each_member's_sign": {"agree": 2, "disagree": 0}, "on_each_pair's_order": {"agree": 0, "disagree": 0, "too_close_to_tell": 1}, "mean_difference": 0.0085, "mean_absolute_difference_as_percent_of_the_mean_size": 9.3, "mean_absolute_difference_in_changes_between_members_as_percent_of_their_mean_size": null}}}, {"quantity": "the Fermi level's depth into the conduction band, in eV", "methods_and_checks": ["Plane-wave PAW calculations in VASP 6.6.1 (our patched build) of ordered supercells with the undoped lattice, on r²SCAN's structures (with rVV10 in a layered host), with no spin–orbit coupling. Our own script unfolds their bands onto the host's. The rise of the absorption edge, or of the Fermi level over the valence edge, missed our check: for 10 donors in oxides and GaN, HSE06's was always above the measured one, by a median of 0.24 eV, or 82%, and the meta-GGAs' by 0.23 to 0.29 eV. It had the right order in 39 of the 41 pairs of one lab's samples that differ by over 0.05 eV. Between two shapes of cell, for 120 donors and acceptors in r²SCAN, the dopant's effect on the Fermi level differed by a median of 0.006 eV (2% of its depth), and for one in ten by over 0.04 eV (9%). Its effect on the mass differed by under 4% of the mass for nine in ten."], "members": [{"member": "3.12% of the Zn sites (7.7×10²⁰ cm⁻³)", "note": "It takes the site Zn 4a, beside 6 O. Another site or form lies close, and the other methods might prefer it.", "r²SCAN": 1.362, "TASK": 1.271, "LAK": 1.341}, {"member": "6.25% of the Zn sites (1.5×10²¹ cm⁻³)", "note": "It takes the site Zn 4a, beside 6 O. Another site or form lies close, and the other methods might prefer it.", "HSE06": 1.952, "r²SCAN": 1.814, "TASK": 1.706, "LAK": 1.798}], "agreement": {"margin": 0.03, "all methods": {"on_each_member's_sign": {"agree": 2, "disagree": 0}, "on_each_pair's_order": {"agree": 1, "disagree": 0}}, "TASK against r²SCAN": {"on_each_member's_sign": {"agree": 2, "disagree": 0}, "on_each_pair's_order": {"agree": 1, "disagree": 0}, "mean_difference": -0.0995, "mean_absolute_difference_as_percent_of_the_mean_size": 6.3, "mean_absolute_difference_in_changes_between_members_as_percent_of_their_mean_size": 3.8}, "LAK against r²SCAN": {"on_each_member's_sign": {"agree": 2, "disagree": 0}, "on_each_pair's_order": {"agree": 1, "disagree": 0}, "mean_difference": -0.0185, "mean_absolute_difference_as_percent_of_the_mean_size": 1.2, "mean_absolute_difference_in_changes_between_members_as_percent_of_their_mean_size": 1.1}}}, {"quantity": "the electrons' optical mass, in free electron masses", "methods_and_checks": ["Plane-wave PAW calculations in VASP 6.6.1 (our patched build) of ordered supercells with the undoped lattice, on r²SCAN's structures (with rVV10 in a layered host), with no spin–orbit coupling. Our own script unfolds their bands onto the host's. The masses missed our check against measured plasma energies: for 10 pairs of host and dopant, HSE06's median error was 32%, and the meta-GGAs' 19 to 34%. In HSE06, Mo in In₂O₃ got no mass, and counts as a miss. P in Ge was within 1%, Sn in In₂O₃ about 10% too light, C in GaAs 45% too heavy, and Nb in SrTiO₃ 65% too light. Two labs' masses for Al in ZnO themselves differ by a factor of 1.8. Between two shapes of cell, for 120 donors and acceptors in r²SCAN, the dopant's effect on the Fermi level differed by a median of 0.006 eV (2% of its depth), and for one in ten by over 0.04 eV (9%). Its effect on the mass differed by under 4% of the mass for nine in ten."], "members": [{"member": "3.12% of the Zn sites (7.7×10²⁰ cm⁻³)", "note": "It takes the site Zn 4a, beside 6 O. Another site or form lies close, and the other methods might prefer it.", "r²SCAN": 0.477, "TASK": 0.494, "LAK": 0.474}, {"member": "6.25% of the Zn sites (1.5×10²¹ cm⁻³)", "note": "It takes the site Zn 4a, beside 6 O. Another site or form lies close, and the other methods might prefer it.", "HSE06": 0.582, "r²SCAN": 0.65, "TASK": 0.694, "LAK": 0.644}], "agreement": {"margin": 0.05, "all methods": {"on_each_member's_sign": {"agree": 2, "disagree": 0}, "on_each_pair's_order": {"agree": 1, "disagree": 0}}, "TASK against r²SCAN": {"on_each_member's_sign": {"agree": 2, "disagree": 0}, "on_each_pair's_order": {"agree": 1, "disagree": 0}, "mean_difference": 0.0305, "mean_absolute_difference_as_percent_of_the_mean_size": 5.4, "mean_absolute_difference_in_changes_between_members_as_percent_of_their_mean_size": 15.6}, "LAK against r²SCAN": {"on_each_member's_sign": {"agree": 2, "disagree": 0}, "on_each_pair's_order": {"agree": 1, "disagree": 0}, "mean_difference": -0.0045, "mean_absolute_difference_as_percent_of_the_mean_size": 0.8, "mean_absolute_difference_in_changes_between_members_as_percent_of_their_mean_size": 1.7}}}, {"quantity": "the electrons' optical mass over that of the undoped host's rigid bands with as many, less one, in %", "methods_and_checks": ["Plane-wave PAW calculations in VASP 6.6.1 (our patched build) of ordered supercells with the undoped lattice, on r²SCAN's structures (with rVV10 in a layered host), with no spin–orbit coupling. Our own script unfolds their bands onto the host's. Between two shapes of cell, for 120 donors and acceptors in r²SCAN, the dopant's effect on the Fermi level differed by a median of 0.006 eV (2% of its depth), and for one in ten by over 0.04 eV (9%). Its effect on the mass differed by under 4% of the mass for nine in ten."], "members": [{"member": "3.12% of the Zn sites (7.7×10²⁰ cm⁻³)", "note": "It takes the site Zn 4a, beside 6 O. Another site or form lies close, and the other methods might prefer it.", "r²SCAN": 2.0, "TASK": 2.0, "LAK": 2.0}, {"member": "6.25% of the Zn sites (1.5×10²¹ cm⁻³)", "note": "It takes the site Zn 4a, beside 6 O. Another site or form lies close, and the other methods might prefer it.", "HSE06": 4.0, "r²SCAN": 11.0, "TASK": 13.0, "LAK": 13.0}], "agreement": {"margin": 8.0, "all methods": {"on_each_member's_sign": {"agree": 0, "disagree": 0, "too_close_to_tell": 2}, "on_each_pair's_order": {"agree": 1, "disagree": 0}}, "TASK against r²SCAN": {"on_each_member's_sign": {"agree": 1, "disagree": 0, "too_close_to_tell": 1}, "on_each_pair's_order": {"agree": 1, "disagree": 0}, "mean_difference": 1.0, "mean_absolute_difference_as_percent_of_the_mean_size": null, "mean_absolute_difference_in_changes_between_members_as_percent_of_their_mean_size": 22.2}, "LAK against r²SCAN": {"on_each_member's_sign": {"agree": 1, "disagree": 0, "too_close_to_tell": 1}, "on_each_pair's_order": {"agree": 1, "disagree": 0}, "mean_difference": 1.0, "mean_absolute_difference_as_percent_of_the_mean_size": null, "mean_absolute_difference_in_changes_between_members_as_percent_of_their_mean_size": 22.2}}}, {"quantity": "the rise of the vertical absorption edge with electrons, at the undoped lattice, in eV", "methods_and_checks": ["Plane-wave PAW calculations in VASP 6.6.1 (our patched build) of ordered supercells with the undoped lattice, on r²SCAN's structures (with rVV10 in a layered host), with no spin–orbit coupling. Our own script unfolds their bands onto the host's. None of these functionals has the carriers' dynamical screening, which narrows a real doped crystal's gap, and only the hybrid has part of their exchange. The rise of the absorption edge, or of the Fermi level over the valence edge, missed our check: for 10 donors in oxides and GaN, HSE06's was always above the measured one, by a median of 0.24 eV, or 82%, and the meta-GGAs' by 0.23 to 0.29 eV. It had the right order in 39 of the 41 pairs of one lab's samples that differ by over 0.05 eV."], "members": [{"member": "3.12% of the Zn sites (7.7×10²⁰ cm⁻³)", "note": "It takes the site Zn 4a, beside 6 O. Another site or form lies close, and the other methods might prefer it.", "r²SCAN": 1.326, "TASK": 1.192, "LAK": 1.31}, {"member": "6.25% of the Zn sites (1.5×10²¹ cm⁻³)", "note": "It takes the site Zn 4a, beside 6 O. Another site or form lies close, and the other methods might prefer it.", "HSE06": 1.741, "r²SCAN": 1.829, "TASK": 1.647, "LAK": 1.827}], "agreement": {"margin": 0.03, "all methods": {"on_each_member's_sign": {"agree": 2, "disagree": 0}, "on_each_pair's_order": {"agree": 1, "disagree": 0}}, "TASK against r²SCAN": {"on_each_member's_sign": {"agree": 2, "disagree": 0}, "on_each_pair's_order": {"agree": 1, "disagree": 0}, "mean_difference": -0.158, "mean_absolute_difference_as_percent_of_the_mean_size": 10.0, "mean_absolute_difference_in_changes_between_members_as_percent_of_their_mean_size": 9.5}, "LAK against r²SCAN": {"on_each_member's_sign": {"agree": 2, "disagree": 0}, "on_each_pair's_order": {"agree": 1, "disagree": 0}, "mean_difference": -0.009, "mean_absolute_difference_as_percent_of_the_mean_size": 0.6, "mean_absolute_difference_in_changes_between_members_as_percent_of_their_mean_size": 2.8}}}, {"quantity": "the lattice's mean linear strain over the dopants' density, in Å³", "methods_and_checks": ["r²SCAN in VASP 6.6.1 (our patched build): the stress of an ordered supercell, relaxed at the undoped lattice, over the host's stiffness. Against measured lattices, for 17 dopants in Si, Ge, diamond, GaAs, GaSb and two oxides, the median error in the strain over the dopants' density was 0.25 Å³, or 9%, with every sign right, which passed our check. In those oxides, Nb's in SrTiO₃ was 1% too large, and Sn's in In₂O₃ 37% too small. It has no layered host."], "members": [{"member": "3.12% of the Zn sites (7.7×10²⁰ cm⁻³)", "note": "It takes the site Zn 4a, beside 6 O. Another site or form lies close, and the other methods might prefer it.", "r²SCAN": 6.13}, {"member": "6.25% of the Zn sites (1.5×10²¹ cm⁻³)", "note": "It takes the site Zn 4a, beside 6 O. Another site or form lies close, and the other methods might prefer it.", "r²SCAN": 6.0}, {"member": "12.5% of the Zn sites (3.1×10²¹ cm⁻³)", "note": "It takes the site Zn 4c, beside 4 O. It lowers its site's symmetry to the point group 1. Here the host is distorted throughout the cell, which changes its bands too. Another site or form lies close, and the other methods might prefer it. In HSE06, r²SCAN, TASK and LAK a band edge isn't well defined.", "r²SCAN": 3.88}]}]}